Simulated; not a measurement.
{"formula": "Cs3Fe2Cl9", "space_group": "P6_3/mmc", "property": "refractive index and optical absorption", "method": {"name": "r²SCAN+U+rVV10 by independent particles, moved to HSE06's gap, without excitons, local fields, phonons or spin–orbit coupling", "program": "dft", "known_error": "We have no test on magnets, and in our tests on 54 other crystals with direct gaps over 1.2 eV, it missed the refractive index measured below the gap by 3% on average."}, "notes": ["In a magnet one shift for all transitions is crude, and those within an ion's own shell, which colour many such crystals, are missing.", "The onsets share the error of HSE06's gap. In our tests on 44 magnetic insulators of 3d metals, HSE06 missed the measured gap, mostly an edge of absorption, by 0.7 eV on average, and was usually too wide.", "The remaining notes are on the crystal's structure and ground state.", "In our tests on five chlorides and bromides, the gap in r²SCAN with a U was up to 1.5 eV too narrow.", "r²SCAN+U+rVV10 can choose the wrong magnetic order, or give one to a crystal that really has none."], "caution": "Some of these results are doubtful; see the notes after them.", "values": {"refractive_index_at_long_wavelengths": 1.84, "electronic_permittivity": 3.37, "refractive_index_at_589_nm": 1.91, "birefringence_at_long_wavelengths": 0.004, "birefringence_at_589_nm": 0.007, "abbe_number": 13, "onset_of_direct_absorption_at_1_per_μm_eV": 3.31, "onset_above_band_gap_eV": 0.15, "onset_of_direct_absorption_at_10_per_μm_eV": 3.43, "direct_absorption_at_589_nm_per_μm": 0, "efficiency_of_an_ideal_solar_cell_0.5_μm_thick_by_direct_absorption_percent": 2.2}, "structure": {"cell": {"a": 7.195, "c": 17.697}, "sites": [["Cs", "2b", 0, 0, 0.25], ["Cs", "4f", "1/3", "2/3", 0.0816], ["Fe", "4f", "1/3", "2/3", 0.6545], ["Cl", "6h", 0.5154, 0.0308, 0.25], ["Cl", "12k", 0.1746, 0.3492, 0.5891]], "relaxed_in": "r²SCAN+U+rVV10 (U = 2.5 eV on Fe)", "starting_structure": "a measured one from the Crystallography Open Database"}, "ground_state": {"method": "r²SCAN+U+rVV10", "program": "dft", "energy_above_hull_meV_per_atom": 0, "magnetic_order": "antiferromagnetic"}, "notes_on_the_results": {"notes": ["Every transition is moved up by 0.78 eV, which makes the least direct gap 3.15 eV, as in HSE06. That is also its band gap.", "The transition across r²SCAN+U+rVV10's least direct gap is forbidden or nearly so: its Kane energy 2|p|²/m is under 0.01 eV. The first transition at that point whose mean Kane energy is 1 eV or more lies 0.89 eV higher.", "The polarisations' onsets lie close together: their spread, from where one reaches 1 per μm to where all do, is 0.04 eV.", "Up to 10 eV, the mean ε₂, smoothed by 0.1 eV, has peaks of 2.8 at 4.1 eV and 2.3 at 6.0 eV.", "Sunlight (AM1.5G) offers 1.2 mA/cm² above the band gap of 3.15 eV, of which a film 500 nm thick on a mirror, with no reflection at its front, absorbs 0.8. With only the radiative loss of a perfect absorber with that gap, a film's efficiency would be 2.2%.", "The order of its spins splits polarisations that the given structure makes alike, so the spread of the onsets is unsure, and the birefringence may owe something to that order."]}, "run_times": {"this_property": ["HSE06 single point with band energies (56 atoms, 4 k-points, bands at 3 k-points, spin-polarised): 2.3 min on 32 vCPUs (AMD EPYC).", "r²SCAN+U+rVV10 single point with independent-particle optics (56 atoms, 54 k-points, 563 bands, k·p interpolation between the k-points, spin-polarised): 7.2 min on 16 vCPUs (AMD EPYC).", "r²SCAN+U+rVV10 single point with independent-particle optics (56 atoms, 54 k-points, 1 k-point for the optics, 141 empty bands, spin-polarised): 4.2 min on 16 vCPUs (AMD EPYC).", "Together these used 4.2 vCPU-hours."]}}